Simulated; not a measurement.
{"material": "amorphous SiO₂/largely crystalline HfO₂ with an oxide layer of 75% Sc and 25% Bi", "family": "dipole layers between amorphous silica and largely crystalline hafnia", "design": {"dopant": "Bi", "codopant": "Sc", "share": 75}, "added_cations_1e14_per_cm2": {"Bi": 1.81, "Sc": 5.44}, "method": "Learned potentials made this structure. NEP89 quenched the two films, and PET-MAD relaxed them, and then, with every mass set to 25 u, melted the middle of the stack at 5000 K, held it at 3200 K for 4.5 ps, cooled it to 1400 K in 9 ps and then to 100 K, and relaxed it. r²SCAN at 500 eV (PAW, Γ point, dipole correction) then relaxed it for up to 12 steps, towards 0.12 eV/Å. Atoms tagged 0 stayed where the potentials put them, and those tagged 2 moved as one body. The undoped stacks' and crystalline oxides' values were calculated beforehand in the DFT code, with the same PAW files. A threshold shift is the vacuum step of a blank, which is the same stack with a layer of HfO₂, less this stack's.", "check_against_measurements": "This method missed its check: for six elements, differences between mean shifts were 0.32 V off, where 0.25 was allowed and predicting no change gives 0.44. That supports a large change's direction, and not its size. The other quantities are unchecked. No measured shift was compared for Bi. Measured with Sc alone, in other stacks: −0.05 V for a whole film of its oxide, with fixed charge taken out (Adachi et al., ECS Transactions 11(4), 157, 2007).", "limits": "There is no silicon channel, gate metal or fixed charge, and the layer was put at the interface by hand. The potentials have no explicit long-range electrostatics. PET-MAD's energies favour large dipoles more than r²SCAN's do, so it probably exaggerates differences between layers. The slab's free faces can set its gap. The melt's height is fixed by an assumed volume for each oxide, which the added thickness mostly repeats.", "note": "This is one small glass. Its step scatters from glass to glass by 0.6 to 1.2 V, depending on the layer, so only the mean of many is a prediction. A state's shares are as the DFT code divides it among the atoms, and another division would give other shares.", "zero_of_the_shifts": "The blank only adds HfO₂ to HfO₂, which should shift nothing, yet its vacuum step lies 0.26 ± 0.05 V from that of the stack with no layer, for an unknown cause. So the zero of these shifts is unsure by about that much, and those from the blank were mostly more negative than the measured ones.", "threshold_shift_of_all_cells_V": {"mean": -0.292, "standard_error": 0.066, "cells": 126, "mean_from_the_stack_with_no_layer": -0.022}, "r2SCAN": {"vacuum_step_hafnia_less_silica_eV": -1.647, "slab_gap_eV": 3.19, "highest_filled_state_shares": {"O": 0.94, "Si": 0.04, "Hf": 0.0, "Bi": 0.02, "Sc": 0.01}, "lowest_empty_state_shares": {"O": 0.4, "Si": 0.0, "Hf": 0.05, "Bi": 0.41, "Sc": 0.14}, "threshold_shift_V": 0.088, "largest_force_left_eV_per_angstrom": 0.106, "dopants": {"Bi": {"effective_coordination_number": 4.0, "oxygen_bond_angstrom": 2.204, "share_of_its_oxygens_on_Si": 0.33, "share_of_its_oxygens_on_Hf": 0.67}, "Sc": {"effective_coordination_number": 5.47, "oxygen_bond_angstrom": 2.104, "share_of_its_oxygens_on_Si": 0.29, "share_of_its_oxygens_on_Hf": 0.71}}, "Si_O_Si_bridges": 45, "oxygens_on_one_Si": 7, "O_O_bonds": 0}, "structure_from_the_learned_potentials": {"cell_angstrom": [10.5, 10.5, 29.0], "elements": "O O Si O O O O Si Si O O Si O O O Si O O Si Si Si O O Si O O O Si O O Si Si O O O O O Si Si O O O Si Si O O Si O O Si O O O O O O O O O Si O Si Si O O O O Si Si O O Si O Hf O Hf O Hf Hf O O Hf Hf O O O O Hf O O O O O O O Hf O Hf O Hf O Hf O O Hf O O Hf O O O Hf O Hf O O O O O Hf O O O Hf O O O O Hf Hf O Hf Hf Hf O O O Hf O O O O O Hf Bi Sc O Sc Sc O Sc Sc O O Bi O Sc O O O O O O O", "tags": "01110100010100111001001000001100110001001010111011101010000110101111011111221112112122221122211211111212211122222222111112111212122112122221122211111111111111111111", "positions_angstrom": [[2.293, 9.936, 7.334], [7.896, 0.626, 10.262], [4.892, 7.416, 12.112], [2.793, 5.083, 11.126], [10.026, 10.475, 7.539], [9.227, 7.563, 12.047], [7.614, 9.796, 6.23], [3.198, 8.731, 6.74], [0.568, 2.601, 8.807], [6.306, 2.161, 11.669], [9.346, 1.275, 5.442], [4.187, 10.392, 11.926], [1.461, 1.271, 8.815], [9.196, 4.045, 5.574], [6.432, 7.494, 12.676], [6.154, 5.973, 9.937], [7.024, 6.037, 15.717], [6.15, 9.936, 8.386], [1.002, 10.329, 8.234], [7.817, 6.752, 12.174], [3.392, 6.002, 7.616], [3.493, 7.612, 7.893], [8.062, 5.613, 13.277], [0.441, 7.893, 5.94], [5.853, 1.203, 6.424], [0.282, 7.858, 7.581], [1.754, 5.787, 7.682], [6.083, 5.442, 6.882], [5.028, 6.991, 10.548], [5.185, 0.096, 10.672], [0.398, 6.431, 8.392], [9.341, 2.633, 6.363], [7.582, 6.324, 10.626], [3.879, 2.879, 10.547], [2.081, 8.043, 5.668], [0.166, 2.857, 7.265], [4.703, 9.292, 6.258], [3.036, 4.087, 9.872], [6.062, 10.117, 6.77], [10.09, 9.16, 5.358], [1.184, 7.397, 17.535], [6.029, 2.026, 8.885], [2.504, 5.613, 12.62], [9.2, 10.286, 6.134], [1.092, 9.452, 9.588], [1.543, 3.733, 9.392], [1.196, 10.073, 11.086], [9.614, 5.577, 7.796], [8.176, 4.461, 18.023], [5.217, 3.302, 11.442], [9.759, 2.461, 9.753], [6.267, 6.156, 8.324], [4.633, 0.551, 13.386], [4.55, 5.86, 6.415], [2.614, 0.261, 11.561], [10.116, 6.56, 5.428], [7.469, 5.895, 6.108], [5.995, 3.833, 6.885], [8.076, 2.392, 7.343], [6.36, 0.577, 9.634], [4.167, 8.824, 12.276], [9.087, 5.544, 6.219], [9.157, 1.497, 10.943], [3.85, 4.76, 8.586], [1.03, 8.694, 11.925], [1.039, 6.328, 12.512], [5.807, 4.535, 10.567], [0.246, 7.328, 11.52], [6.465, 2.39, 7.368], [8.955, 2.314, 12.319], [0.341, 6.719, 9.988], [7.962, 5.049, 14.807], [6.365, 4.519, 19.999], [8.175, 0.5, 19.519], [4.642, 0.484, 21.632], [8.134, 1.746, 23.211], [7.901, 0.902, 14.406], [1.141, 5.84, 19.409], [3.017, 3.275, 18.223], [6.38, 2.897, 23.64], [3.053, 8.612, 15.93], [6.601, 7.478, 17.045], [9.88, 4.332, 22.109], [10.454, 9.361, 15.931], [4.641, 5.734, 21.627], [9.887, 0.456, 23.585], [1.131, 0.49, 21.628], [4.636, 6.994, 23.208], [2.802, 4.535, 19.88], [9.968, 4.549, 19.948], [9.89, 8.147, 23.638], [8.137, 8.462, 21.825], [4.639, 8.461, 21.82], [4.2, 10.177, 17.714], [9.787, 1.8, 19.617], [4.635, 1.746, 23.211], [4.777, 2.249, 18.426], [4.687, 6.036, 19.432], [7.39, 3.52, 14.673], [7.539, 0.64, 16.342], [6.552, 6.914, 19.147], [1.132, 1.747, 23.21], [2.839, 7.054, 19.556], [1.131, 3.214, 21.818], [1.133, 6.997, 23.205], [9.541, 4.711, 15.23], [4.619, 4.725, 17.967], [4.417, 10.27, 15.685], [6.391, 0.456, 23.583], [4.634, 3.208, 21.816], [2.883, 5.704, 23.57], [9.887, 9.584, 22.112], [8.13, 5.74, 21.628], [2.882, 4.327, 22.106], [8.131, 3.213, 21.82], [1.126, 5.737, 21.625], [4.637, 7.444, 17.789], [2.805, 1.82, 19.787], [7.36, 1.771, 18.18], [9.986, 8.604, 18.158], [10.04, 7.103, 19.605], [2.884, 8.144, 23.636], [2.94, 9.738, 19.941], [4.501, 0.595, 19.515], [1.195, 9.965, 18.031], [6.385, 5.705, 23.584], [8.526, 7.266, 17.644], [6.384, 8.146, 23.642], [2.943, 8.544, 18.14], [6.39, 9.58, 22.114], [8.142, 0.489, 21.63], [1.1, 0.793, 19.552], [8.31, 5.902, 19.415], [6.383, 4.331, 22.111], [4.818, 3.563, 13.016], [9.882, 2.898, 23.638], [2.884, 0.455, 23.579], [8.136, 6.994, 23.212], [2.883, 2.896, 23.636], [6.332, 10.183, 19.957], [9.884, 9.754, 19.943], [1.136, 8.464, 21.814], [9.881, 5.706, 23.58], [2.887, 9.58, 22.111], [2.948, 2.527, 14.188], [9.801, 3.217, 18.203], [9.359, 1.752, 16.44], [6.317, 3.564, 18.248], [9.2, 2.476, 14.284], [0.972, 4.638, 17.735], [6.284, 2.011, 13.646], [0.764, 0.833, 16.296], [2.669, 0.706, 15.517], [3.841, 6.487, 12.958], [1.208, 7.849, 15.344], [8.439, 9.926, 17.812], [1.02, 4.3, 15.636], [0.723, 2.457, 14.796], [2.877, 3.467, 16.153], [5.67, 1.348, 15.753], [2.164, 4.69, 13.912], [1.187, 2.092, 17.877], [6.349, 9.259, 16.124], [10.411, 0.495, 11.332]]}, "structure_after_r2SCAN": {"cell_angstrom": [10.5, 10.5, 29.0], "elements": "O O Si O O O O Si Si O O Si O O O Si O O Si Si Si O O Si O O O Si O O Si Si O O O O O Si Si O O O Si Si O O Si O O Si O O O O O O O O O Si O Si Si O O O O Si Si O O Si O Hf O Hf O Hf Hf O O Hf Hf O O O O Hf O O O O O O O Hf O Hf O Hf O Hf O O Hf O O Hf O O O Hf O Hf O O O O O Hf O O O Hf O O O O Hf Hf O Hf Hf Hf O O O Hf O O O O O Hf Bi Sc O Sc Sc O Sc Sc O O Bi O Sc O O O O O O O", "tags": "01110100010100111001001000001100110001001010111011101010000110101111011111221112112122221122211211111212211122222222111112111212122112122221122211111111111111111111", "positions_angstrom": [[2.293, 9.936, 7.334], [7.962, 0.461, 10.13], [4.962, 7.207, 12.144], [2.917, 5.086, 10.998], [10.026, 10.475, 7.539], [9.273, 7.276, 12.182], [7.614, 9.796, 6.23], [3.198, 8.731, 6.74], [0.568, 2.601, 8.807], [6.171, 1.73, 11.214], [9.346, 1.275, 5.442], [4.168, 10.105, 11.762], [1.461, 1.271, 8.815], [9.196, 4.045, 5.574], [6.501, 7.315, 12.69], [6.203, 5.846, 9.904], [7.042, 5.684, 15.465], [6.15, 9.936, 8.386], [1.002, 10.329, 8.234], [7.84, 6.509, 12.15], [3.392, 6.002, 7.616], [3.493, 7.612, 7.893], [7.98, 5.203, 13.069], [0.441, 7.893, 5.94], [5.853, 1.203, 6.424], [0.282, 7.858, 7.581], [1.754, 5.787, 7.682], [6.083, 5.442, 6.882], [5.064, 6.793, 10.586], [5.109, -0.287, 10.492], [0.398, 6.431, 8.392], [9.341, 2.633, 6.363], [7.626, 6.229, 10.574], [3.826, 2.783, 10.399], [2.081, 8.043, 5.668], [0.166, 2.857, 7.265], [4.703, 9.292, 6.258], [3.024, 4.042, 9.791], [6.062, 10.117, 6.77], [10.09, 9.16, 5.358], [1.297, 6.975, 17.089], [6.029, 2.026, 8.885], [2.623, 5.475, 12.506], [9.2, 10.286, 6.134], [1.011, 9.442, 9.584], [1.499, 3.754, 9.402], [1.116, 10.031, 11.082], [9.614, 5.577, 7.796], [8.294, 3.981, 17.492], [5.27, 3.069, 11.151], [9.748, 2.44, 9.73], [6.267, 6.156, 8.324], [4.742, 0.338, 13.117], [4.55, 5.86, 6.415], [2.604, 0.072, 11.519], [10.116, 6.56, 5.428], [7.469, 5.895, 6.108], [5.995, 3.833, 6.885], [8.076, 2.392, 7.343], [6.329, 0.575, 9.7], [4.135, 8.579, 12.313], [9.087, 5.544, 6.219], [9.096, 1.427, 10.838], [3.85, 4.76, 8.586], [0.859, 8.685, 11.944], [1.236, 6.328, 12.417], [5.937, 4.333, 10.394], [0.249, 7.242, 11.518], [6.465, 2.39, 7.368], [8.63, 2.242, 12.151], [0.326, 6.694, 9.986], [7.983, 4.663, 14.613], [6.477, 4.114, 19.409], [8.253, 0.034, 18.987], [4.745, 0.048, 21.078], [8.237, 1.31, 22.657], [7.991, 0.53, 13.992], [1.275, 5.459, 18.91], [3.119, 2.872, 17.733], [6.483, 2.461, 23.086], [3.132, 8.237, 15.461], [6.78, 7.244, 16.675], [9.983, 3.896, 21.555], [10.464, 8.943, 15.477], [4.744, 5.298, 21.073], [9.99, 0.019, 23.032], [1.233, 0.053, 21.074], [4.739, 6.557, 22.655], [2.917, 4.122, 19.374], [10.075, 4.109, 19.412], [9.992, 7.711, 23.084], [8.24, 8.026, 21.271], [4.742, 8.025, 21.266], [4.268, 9.82, 17.191], [9.872, 1.335, 19.099], [4.738, 1.31, 22.658], [4.888, 1.875, 17.936], [4.837, 5.629, 18.898], [7.408, 3.131, 14.611], [7.559, 0.177, 15.879], [6.711, 6.558, 18.702], [1.234, 1.31, 22.656], [2.98, 6.638, 19.039], [1.234, 2.777, 21.265], [1.236, 6.561, 22.651], [9.594, 4.323, 14.909], [4.699, 4.339, 17.426], [4.485, 9.892, 15.158], [6.493, 0.02, 23.029], [4.736, 2.772, 21.263], [2.986, 5.268, 23.017], [9.99, 9.148, 21.558], [8.232, 5.303, 21.074], [2.985, 3.891, 21.552], [8.234, 2.776, 21.267], [1.228, 5.301, 21.071], [4.81, 7.109, 17.331], [2.904, 1.403, 19.256], [7.421, 1.307, 17.69], [10.076, 8.146, 17.673], [10.151, 6.675, 19.14], [2.987, 7.708, 23.083], [3.046, 9.332, 19.407], [4.609, 0.203, 18.978], [1.288, 9.543, 17.504], [6.487, 5.268, 23.03], [8.711, 6.74, 17.15], [6.487, 7.71, 23.088], [3.065, 8.142, 17.636], [6.492, 9.143, 21.56], [8.245, 0.052, 21.076], [1.206, 0.367, 19.016], [8.422, 5.435, 18.876], [6.485, 3.895, 21.557], [5.055, 3.271, 12.756], [9.984, 2.462, 23.084], [2.987, 0.019, 23.025], [8.238, 6.558, 22.659], [2.986, 2.46, 23.082], [6.414, 9.733, 19.425], [9.975, 9.319, 19.392], [1.239, 8.028, 21.261], [9.983, 5.269, 23.027], [2.99, 9.144, 21.558], [2.974, 2.162, 13.717], [9.914, 2.769, 17.733], [9.444, 1.264, 16.03], [6.407, 3.158, 17.593], [9.256, 2.163, 14.071], [1.127, 4.218, 17.282], [6.433, 1.721, 13.311], [0.842, 0.389, 15.805], [2.705, 0.319, 14.942], [3.974, 6.23, 13.008], [1.273, 7.462, 14.906], [8.348, 9.313, 17.327], [1.114, 3.927, 15.263], [0.774, 2.11, 14.379], [2.976, 3.031, 15.672], [5.761, 0.987, 15.349], [2.186, 4.404, 13.607], [1.28, 1.674, 17.364], [6.37, 8.897, 15.55], [10.426, 0.568, 11.378]]}, "run_times": ["melt and quench of 2 cells with the learned potential PET-MAD, 64 runs (164 atoms): 3,296 to 5,388 s each on 4 vCPUs (AMD EPYC).", "r²SCAN relaxation, 126 runs (164 atoms): 92 to 1,962 s each on 16 vCPUs (AMD EPYC, Intel Xeon).", "HSE06 single point, 4 runs (164 atoms): 405 to 858 s each on 16 vCPUs (AMD EPYC, Intel Xeon)."]}